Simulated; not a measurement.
{"material": "amorphous Si₈₁Ba₁₉ oxynitride with 77% N", "nominal_atomic_percent": {"Ba": 8.24, "N": 43.62, "O": 13.03, "Si": 35.11}, "how_its_cells_were_made": "The learned potential PET-MAD-S 1.6 cooled 6 melts of about 99 atoms (starting temperature 3900 to 4400 K) at 86 to 96 K/ps, with its pressure corrected to DFT's, to 45% of their starting temperature, and then to 300 K in a few ps. VASP, in r²SCAN+rVV10 without spin, then relaxed each glass's atoms and volume at 0 K. Springs kept the hot anions from pairing. So fast a quench leaves more disorder than a real glass has, and the composition may really crystallise or unmix.", "cell": "Number 5 of 6. One cell's values scatter about the glass's.", "atoms_in_the_cell": {"Ba": 8, "N": 42, "O": 13, "Si": 34}, "structure": {"method": "A learned potential's quench, last relaxed in r²SCAN+rVV10 by our DFT code.", "cubic_cell_side_angstrom": 10.948, "positions_angstrom": {"Ba": [[7.82, 10.56, 7.11], [0.65, 10.52, 10.07], [5.96, 4.68, 5.48], [4.23, 9.09, 5.25], [9.4, 3.63, 7.09], [2.76, 7.14, 1.0], [5.81, 2.45, 2.32], [0.75, 7.73, 7.0]], "N": [[9.23, 4.74, 1.29], [9.77, 1.29, 5.43], [5.21, 0.06, 10.26], [10.53, 1.1, 1.79], [2.04, 6.72, 9.28], [1.86, 8.0, 3.6], [8.55, 4.88, 4.32], [7.54, 2.04, 8.62], [8.42, 2.56, 2.69], [4.43, 8.34, 9.67], [10.59, 9.26, 1.88], [2.49, 4.05, 9.86], [4.85, 2.73, 9.53], [0.84, 3.38, 1.0], [6.05, 7.05, 4.21], [4.69, 5.63, 9.02], [8.62, 7.44, 5.58], [7.02, 9.23, 10.69], [6.87, 6.83, 10.28], [2.05, 1.74, 2.98], [8.65, 8.22, 8.48], [10.72, 3.47, 3.47], [8.03, 8.44, 2.85], [3.28, 0.13, 8.64], [3.99, 3.3, 4.04], [3.18, 0.95, 5.69], [6.09, 10.7, 2.08], [0.39, 10.44, 4.0], [7.79, 0.95, 0.29], [2.94, 1.56, 0.3], [2.27, 10.04, 1.75], [9.53, 2.57, 10.71], [0.96, 10.6, 6.83], [1.9, 5.21, 3.33], [7.04, 4.41, 10.21], [7.18, 5.82, 7.61], [1.65, 3.25, 5.43], [9.0, 7.27, 0.46], [0.22, 5.82, 5.1], [5.14, 7.72, 1.42], [8.59, 0.05, 3.32], [10.22, 6.87, 3.11]], "O": [[9.53, 0.3, 9.09], [7.14, 1.95, 4.94], [3.47, 3.96, 1.43], [9.86, 6.04, 7.43], [6.81, 9.56, 4.66], [1.08, 4.59, 7.71], [1.72, 2.03, 7.83], [5.46, 9.82, 7.55], [3.47, 7.54, 7.17], [3.58, 3.85, 7.38], [4.48, 5.66, 2.88], [6.88, 5.68, 1.87], [10.86, 4.98, 9.99]], "Si": [[1.34, 5.21, 9.24], [7.25, 9.99, 3.06], [6.52, 10.69, 0.43], [7.91, 5.76, 0.59], [3.41, 4.49, 3.02], [5.74, 6.68, 2.59], [2.56, 0.69, 1.74], [10.14, 10.68, 2.77], [7.41, 7.97, 4.43], [6.56, 2.97, 9.54], [8.65, 1.44, 9.76], [8.51, 1.54, 4.24], [9.5, 6.23, 4.62], [2.85, 2.19, 4.61], [2.41, 3.27, 0.4], [2.35, 0.63, 7.15], [0.12, 0.24, 5.5], [0.55, 2.41, 2.4], [10.35, 3.99, 0.23], [3.95, 4.11, 8.97], [0.91, 6.64, 3.68], [4.02, 1.18, 9.87], [9.15, 4.1, 2.94], [6.44, 5.68, 9.1], [8.5, 6.89, 7.39], [1.19, 9.35, 2.9], [9.45, 7.93, 2.0], [5.73, 8.05, 10.86], [2.03, 3.43, 7.06], [4.67, 9.93, 8.92], [0.86, 4.36, 4.44], [3.65, 7.07, 8.69], [8.98, 1.76, 1.25], [8.14, 8.06, 10.07]]}}, "density": {"method": "The volume that VASP's r²SCAN+rVV10 gave after the learned potential's quench.", "known_error": "It was 4% from the measured density (root mean square) in 45 oxide glasses and dense films.", "g_per_cm3": 3.61}, "thermal_conductivity": {"method": "Calculated by the harmonic theory of Allen and Feldman, in r²SCAN+rVV10 without spin, by our plane-wave PAW DFT code. That relaxed the cell's atoms again at its volume, to 0.003 eV/Å, and found its force constants by perturbation theory, at 500 eV and Γ. They were interpolated to 4×4×4 wavevectors, with the long-ranged forces of the Born charges. A mode's diffusivity sums its couplings to the others by the heat flux, and we gave that sum's delta function a Gaussian's standard deviation of 1.6 meV, which is four spacings of the lower half of the modes. The modes have Bose–Einstein statistics, and the structure is frozen at every temperature. Anharmonicity, the long free paths of sound waves, any electrons' heat and a film's interfaces are left out.", "known_error": "It usually reads low, and it failed its check on films. For about 55 bulk oxide glasses at room temperature, it gave a median 0.8 of the measured value, and 0.65 to 1.1 for eight in ten. About a quarter of those were measured as diffusivities, which we multiplied by our own heat capacities. For 19 oxide and nitride films the median was 0.8 too, but that range was 0.5 to 1.6, and it predicted the changes between one laboratory's films no better than assuming none. In–Zn and In–Ga–Zn oxides read 0.45 to 0.75, and no oxide of Hf or Zr could be checked. Other temperatures are nearly unchecked, and the cold values can be much lower still, as Si₃N₄'s was at 100 K.", "at_300_k_w_per_m_k": 0.8, "along_x_y_and_z_at_300_k_w_per_m_k": [0.748, 0.92, 0.732], "by_temperature_w_per_m_k": {"100 K": 0.324, "150 K": 0.496, "200 K": 0.627, "250 K": 0.726, "300 K": 0.8, "400 K": 0.902, "500 K": 0.964, "600 K": 1.0}}, "dielectric_response": {"method": "Perturbation theory in r²SCAN+rVV10 by our DFT code, on a shifted 2×2×2 mesh, with the ions' part from the harmonic modes at Γ. One soft mode can dominate that part in a cell.", "known_error": "These weren't themselves checked against measurements. In 356 oxide cells both constants were a median 2% above those of a method in VASP, whose static constant erred by about 25% against measured oxides. That one was 1.6 to 1.8 times too high for five of nine films with much La or Zr, and only 0.4 to 0.6 of the four highest measured constants, those of Nb₂O₅, SrTa₂O₆, LaLuO₃ and a bismuth borate.", "electronic_dielectric_constant": 3.74, "static_dielectric_constant": 10.4, "mean_born_charges_e": {"Ba": 2.73, "N": -2.38, "O": -2.02, "Si": 3.07}}, "run_times": ["r²SCAN+rVV10 relaxation, perturbation theory with a field and Allen–Feldman sums in our DFT code (97 atoms): 398 s on 16 vCPUs (AMD EPYC)."]}